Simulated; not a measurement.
{"material": "amorphous As₁₆Ge₁₅Te₆₉", "nominal_atomic_percent": {"As": 16.0, "Ge": 15.0, "Te": 69.0}, "how_its_cells_were_made": "A learned potential (a NEP) cooled 6 melts of about 100 atoms (starting temperature 1200 K) at 0.7 K/ps, under 0.3 GPa, and another, PET-MAD, annealed them. VASP, in r²SCAN+rVV10 without spin, then relaxed each glass's atoms and volume at 0 K. The melts were cooled under a load, which was chosen to bring six trial glasses near their measured densities. So fast a quench leaves more disorder than a real glass has, and the composition may really crystallise or unmix.", "cell": "Number 5 of 6. One cell's values scatter about the glass's.", "atoms_in_the_cell": {"As": 16, "Ge": 15, "Te": 69}, "structure": {"method": "A learned potential's quench, last relaxed in r²SCAN+rVV10 by our DFT code.", "cubic_cell_side_angstrom": 15.11, "positions_angstrom": {"As": [[4.35, 9.56, 14.09], [0.22, 5.38, 8.93], [6.9, 0.84, 14.67], [1.75, 4.15, 2.76], [4.79, 4.11, 8.13], [14.15, 10.21, 8.02], [0.78, 2.54, 4.39], [6.76, 8.44, 7.24], [4.99, 10.67, 4.98], [2.65, 11.56, 7.26], [1.34, 3.19, 8.45], [5.58, 7.49, 13.42], [3.69, 13.49, 13.12], [5.71, 1.87, 7.7], [1.66, 2.64, 11.03], [7.06, 5.0, 8.7]], "Ge": [[4.82, 13.34, 6.33], [8.3, 8.26, 10.77], [11.8, 9.94, 3.78], [2.74, 8.14, 0.19], [12.18, 7.62, 6.26], [13.88, 10.25, 12.83], [14.51, 6.47, 0.13], [4.74, 14.16, 1.63], [5.98, 6.58, 0.62], [10.68, 4.15, 14.0], [9.8, 0.64, 3.93], [5.18, 10.04, 2.58], [11.9, 12.09, 10.73], [2.01, 3.9, 6.05], [1.62, 7.51, 12.02]], "Te": [[6.99, 3.89, 13.7], [11.57, 14.1, 6.92], [2.99, 13.67, 10.55], [11.42, 9.65, 1.2], [12.11, 12.53, 3.95], [2.47, 11.31, 4.62], [6.18, 1.21, 10.17], [5.32, 3.72, 11.26], [9.96, 6.28, 10.47], [6.04, 14.7, 4.23], [2.51, 6.23, 9.94], [0.76, 6.11, 6.31], [4.45, 8.33, 6.01], [10.57, 13.09, 0.27], [11.92, 14.7, 11.08], [8.39, 10.65, 9.54], [8.28, 6.98, 1.71], [10.9, 11.24, 8.47], [14.6, 3.87, 11.48], [12.37, 3.98, 8.25], [14.46, 11.48, 10.4], [6.78, 13.48, 8.24], [11.19, 10.46, 12.64], [11.63, 5.09, 5.87], [0.52, 0.38, 1.74], [2.58, 5.95, 13.89], [0.96, 13.54, 7.55], [14.67, 12.44, 2.97], [14.13, 7.62, 12.34], [1.48, 2.74, 0.58], [4.53, 4.38, 5.52], [11.93, 6.95, 1.05], [7.86, 6.17, 6.47], [4.32, 0.83, 13.87], [9.46, 2.97, 11.93], [5.23, 11.67, 9.79], [12.77, 3.33, 2.2], [13.08, 3.18, 14.56], [10.86, 6.64, 13.18], [4.17, 7.54, 2.36], [10.0, 8.79, 5.31], [12.15, 0.98, 5.03], [14.51, 5.4, 2.83], [8.84, 0.43, 12.89], [12.98, 7.95, 8.74], [6.06, 12.44, 12.54], [5.12, 4.14, 0.74], [0.48, 8.75, 1.21], [8.27, 2.59, 7.06], [2.21, 0.39, 4.08], [13.16, 13.94, 14.35], [0.64, 0.21, 10.88], [2.8, 9.85, 11.98], [14.55, 11.69, 0.12], [8.55, 13.83, 5.24], [6.02, 7.38, 9.59], [14.23, 2.0, 7.74], [9.02, 4.03, 0.93], [13.96, 8.83, 4.76], [3.11, 0.28, 7.15], [1.51, 9.41, 8.27], [9.97, 0.49, 1.3], [8.41, 2.87, 4.31], [0.89, 0.1, 13.71], [7.6, 9.87, 1.72], [3.48, 11.7, 1.44], [10.21, 0.24, 9.03], [6.9, 13.34, 0.2], [7.77, 8.94, 13.23]]}}, "density": {"method": "The volume that VASP's r²SCAN+rVV10 gave after the learned potential's quench.", "known_error": "It was about 4% under the measured density in 32 chalcogenide glasses and films.", "g_per_cm3": 5.34}, "thermal_conductivity": {"method": "Calculated by the harmonic theory of Allen and Feldman, in r²SCAN+rVV10 without spin, by our plane-wave PAW DFT code. That relaxed the cell's atoms again at its volume, to 0.003 eV/Å, and found its force constants by perturbation theory, at 300 eV and Γ. They were interpolated to 4×4×4 wavevectors, with the long-ranged forces of the Born charges. A mode's diffusivity sums its couplings to the others by the heat flux, and we gave that sum's delta function a Gaussian's standard deviation of 0.28 meV, which is four spacings of the lower half of the modes. The modes have Bose–Einstein statistics, and the structure is frozen at every temperature. Anharmonicity, the long free paths of sound waves, any electrons' heat and a film's interfaces are left out.", "known_error": "It usually reads low, and it failed its check on changes. For about 35 chalcogenide glasses and films at room temperature, it gave a median of about 0.75 of the measured value, and 0.6 to 1.15 for eight in ten. Most bulk selenides read about 0.7, as did Ge₂Sb₂Te₅, the best-measured film, while one laboratory's films and two Te-rich glasses mostly read high. It followed the changes among bulk Ge–Ga–Se glasses, but among like tellurides it did worse than assuming none. Other temperatures are unchecked, and many such glasses soften or crystallise below 600 K.", "at_300_k_w_per_m_k": 0.129, "along_x_y_and_z_at_300_k_w_per_m_k": [0.119, 0.122, 0.145], "by_temperature_w_per_m_k": {"100 K": 0.122, "150 K": 0.126, "200 K": 0.128, "250 K": 0.128, "300 K": 0.129, "400 K": 0.129, "500 K": 0.129, "600 K": 0.129}}, "dielectric_response": {"method": "Perturbation theory in r²SCAN+rVV10 by our DFT code, on one shifted k-point, with the ions' part from the harmonic modes at Γ. One soft mode can dominate that part in a cell.", "known_error": "These weren't checked against measurements, and defect levels in a quenched cell's gap can inflate them. In 99 chalcogenide cells the electronic constant was a median 6% above that of a method in VASP, and the static one 9%. In this cell, the program warned that the k-points may be too few for this response.", "electronic_dielectric_constant": 17.3, "static_dielectric_constant": 33.8, "mean_born_charges_e": {"As": 1.14, "Ge": 2.16, "Te": -0.73}}, "run_times": ["r²SCAN+rVV10 relaxation, perturbation theory with a field and Allen–Feldman sums in our DFT code (100 atoms): 3,265 s on 16 vCPUs (AMD EPYC)."]}